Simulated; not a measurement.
{"formula": "Cs3Tl2Br7", "space_group": "I4/mmm", "property": "Bader charges", "method": {"name": "r²SCAN+rVV10, with Bader's analysis of the density", "program": "our DFT code", "known_error": "In our tests on over 100 crystals, our DFT code's and VASP's mean charges of an element differed by 0.01 e in the median, and by about 0.3 e at most, in perchlorates, where our DFT code's match a calculation with all the electrons."}, "notes": ["Sites are numbered by element in the order of the structure's list, and are given only where an element's atoms differ by 0.05 e or more.", "A Bader charge is not an oxidation state: in a salt it's usually smaller, and in an alloy it also counts how the atoms share the space.", "Our own script averages the atoms' charges, and gives any maximum of the density on a bond between two like atoms of a non-metal or metalloid to those atoms.", "Electrons between the atoms, as in an electride, count as an atom's unless the density has a maximum there.", "The values leave out spin–orbit coupling."], "caution": "The crystal's structure or ground state is in some doubt; see the notes after the results.", "structure": {"cell": {"a": 5.686, "c": 29.449}, "sites": [["Cs", "2a", 0, 0, 0], ["Cs", "4e", 0, 0, 0.1806], ["Tl", "4e", 0, 0, 0.3997], ["Br", "2b", 0, 0, 0.5], ["Br", "4e", 0, 0, 0.3009], ["Br", "8g", 0, 0.5, 0.0959]], "relaxed_in": "r²SCAN+rVV10", "starting_structure": "a calculated one from the Alexandria database"}, "values": {"mean_charges_e": {"Cs": 0.87, "Tl": 0.88, "Br": -0.62}, "charges_of_unlike_sites_e": {"Br1": -0.63, "Br2": -0.71, "Br3": -0.58}, "mean_basin_volumes_Å3": {"Cs": 41.7, "Tl": 22.6, "Br": 41.3}}, "ground_state": {"method": "r²SCAN+rVV10", "program": "our DFT code", "energy_above_hull_meV_per_atom": 33, "magnetic_order": "none"}, "notes_on_the_results": {"notes": ["The basins leave out 4% of the cell, where the density is under 0.001 electrons per bohr³.", "The remaining notes are on the crystal's structure and ground state.", "In our runs, under 1% of the halogen-rich crystals that began from a measured structure were metals without moments. So the real crystal may distort, split its valences or take moments, and have a gap, though HSE06 seldom opened one in such a metal's own structure."]}, "run_times": {"this_property": ["Our DFT code, r²SCAN+rVV10 single point with Bader charges (12 atoms, 243 k-points): 19 s on 16 vCPUs (Intel Xeon)."]}}